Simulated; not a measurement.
{"material": "amorphous SiO₂/largely crystalline HfO₂ with an oxide layer of 75% Ge and 25% Y", "family": "dipole layers between amorphous silica and largely crystalline hafnia", "design": {"dopant": "Ge", "codopant": "Y", "share": 25}, "added_cations_1e14_per_cm2": {"Ge": 5.44, "Y": 1.81}, "method": "Learned potentials made this structure. NEP89 quenched the two films, and PET-MAD relaxed them, and then, with every mass set to 25 u, melted the middle of the stack at 5000 K, held it at 3200 K for 4.5 ps, cooled it to 1400 K in 9 ps and then to 100 K, and relaxed it. r²SCAN at 500 eV (PAW, Γ point, dipole correction) then relaxed it for up to 12 steps, towards 0.12 eV/Å. Atoms tagged 0 stayed where the potentials put them, and those tagged 2 moved as one body. The undoped stacks' and crystalline oxides' values were calculated beforehand in the DFT code, with the same PAW files. A threshold shift is the vacuum step of a blank, which is the same stack with a layer of HfO₂, less this stack's.", "check_against_measurements": "This method missed its check: for six elements, differences between mean shifts were 0.32 V off, where 0.25 was allowed and predicting no change gives 0.44. That supports a large change's direction, and not its size. The other quantities are unchecked. No measured shift was compared for Ge. Measured with Y alone, in other stacks: −0.14 V for 0.1 nm of its oxide, and −0.22 V for 0.7 nm (Zheng et al., IEEE Transactions on Electron Devices, 2022).", "limits": "There is no silicon channel, gate metal or fixed charge, and the layer was put at the interface by hand. The potentials have no explicit long-range electrostatics. PET-MAD's energies favour large dipoles more than r²SCAN's do, so it probably exaggerates differences between layers. The slab's free faces can set its gap. The melt's height is fixed by an assumed volume for each oxide, which the added thickness mostly repeats.", "note": "This is one small glass. Its step scatters from glass to glass by 0.6 to 1.2 V, depending on the layer, so only the mean of many is a prediction. A state's shares are as the DFT code divides it among the atoms, and another division would give other shares.", "zero_of_the_shifts": "The blank only adds HfO₂ to HfO₂, which should shift nothing, yet its vacuum step lies 0.26 ± 0.05 V from that of the stack with no layer, for an unknown cause. So the zero of these shifts is unsure by about that much, and those from the blank were mostly more negative than the measured ones. This layer's mean shift is negative from the blank and positive from the stack with no layer, so the calculation doesn't show which way it moves a threshold.", "threshold_shift_of_all_cells_V": {"mean": -0.084, "standard_error": 0.071, "cells": 126, "mean_from_the_stack_with_no_layer": 0.177}, "r2SCAN": {"vacuum_step_hafnia_less_silica_eV": -0.372, "slab_gap_eV": 3.861, "highest_filled_state_shares": {"Si": 0.0, "O": 0.95, "Hf": 0.04, "Ge": 0.01, "Y": 0.0}, "lowest_empty_state_shares": {"Si": 0.05, "O": 0.6, "Hf": 0.11, "Ge": 0.23, "Y": 0.02}, "threshold_shift_V": -0.589, "largest_force_left_eV_per_angstrom": 0.086, "dopants": {"Ge": {"effective_coordination_number": 4.21, "oxygen_bond_angstrom": 1.785, "share_of_its_oxygens_on_Si": 0.33, "share_of_its_oxygens_on_Hf": 0.62}, "Y": {"effective_coordination_number": 4.52, "oxygen_bond_angstrom": 2.253, "share_of_its_oxygens_on_Si": 0.27, "share_of_its_oxygens_on_Hf": 0.82}}, "Si_O_Si_bridges": 40, "oxygens_on_one_Si": 16, "O_O_bonds": 0}, "structure_from_the_learned_potentials": {"cell_angstrom": [10.5, 10.5, 29.0], "elements": "Si O Si O O Si Si O Si O O O O Si O Si O O O O Si O Si O O Si Si Si O O O O Si O O Si O O O Si O O O Si O Si O O O O O O O Si Si O O O O O O O Si Si Si O Si O O Si O O Hf Hf Hf Hf Hf O O O Hf Hf O Hf Hf O O O O O O Hf O O O O O O Hf Hf O Hf O O O O O O Hf O O O Hf O Hf O Hf Hf O O O O O Hf O Hf O O O O O Hf Hf O Hf Hf O O O O O O O O Ge O O O O Ge Ge Ge O O Y O O Ge O O O Y Ge O O O O", "tags": "11110010100100000000010111100001010100101010001010110011000111111111001122212222211122112112121211111212111212122212112122121212122112212111212211111111111111111111111", "positions_angstrom": [[7.052, 4.765, 9.073], [3.668, 5.668, 10.973], [9.554, 1.164, 11.026], [0.226, 0.775, 9.998], [0.617, 8.298, 5.721], [5.634, 7.336, 8.401], [4.992, 4.624, 11.093], [6.863, 6.361, 8.851], [2.015, 1.486, 13.638], [8.092, 10.269, 7.797], [0.619, 5.64, 5.856], [4.964, 7.794, 9.817], [3.835, 1.949, 5.23], [0.667, 4.243, 6.686], [4.625, 6.351, 7.575], [8.202, 0.136, 6.202], [4.425, 3.103, 7.472], [7.179, 9.641, 5.39], [0.771, 4.534, 8.285], [8.822, 2.155, 8.431], [4.677, 1.736, 8.31], [5.643, 4.135, 9.694], [8.435, 2.931, 7.064], [2.536, 10.085, 9.944], [4.568, 3.432, 12.089], [10.285, 6.298, 16.771], [3.331, 0.666, 10.889], [1.352, 7.004, 6.316], [7.817, 1.752, 6.08], [5.42, 7.312, 5.229], [9.778, 3.491, 6.364], [0.347, 8.727, 10.17], [3.579, 0.453, 5.873], [3.541, 1.842, 14.224], [2.006, 3.444, 6.254], [4.727, 6.972, 11.205], [9.753, 10.49, 5.722], [1.272, 7.04, 7.95], [6.917, 9.416, 12.792], [5.799, 8.831, 5.795], [4.586, 0.083, 11.761], [2.869, 7.014, 5.768], [2.279, 1.24, 12.007], [7.788, 0.97, 8.845], [6.238, 1.427, 8.634], [0.658, 9.84, 6.218], [8.109, 4.461, 10.266], [2.009, 0.063, 5.664], [9.556, 6.641, 9.211], [0.725, 9.852, 7.827], [8.111, 0.695, 10.387], [9.251, 7.656, 11.856], [3.978, 0.544, 7.451], [3.627, 3.347, 6.076], [10.134, 7.366, 10.587], [9.538, 0.404, 12.448], [5.976, 8.555, 7.388], [4.214, 4.76, 5.477], [7.401, 4.099, 7.587], [4.412, 7.953, 12.415], [1.048, 6.548, 13.534], [3.916, 1.734, 9.781], [8.748, 3.984, 11.693], [0.548, 5.994, 8.939], [7.363, 2.854, 14.245], [8.973, 2.644, 18.096], [0.998, 9.977, 9.426], [9.697, 5.049, 12.419], [4.566, 9.791, 5.312], [4.319, 6.324, 5.972], [8.233, 3.525, 15.426], [0.932, 6.185, 10.546], [6.846, 4.404, 22.239], [9.433, 2.651, 23.338], [4.183, 9.653, 23.33], [9.961, 2.932, 16.4], [9.435, 9.65, 23.335], [8.286, 0.904, 23.763], [5.437, 6.152, 21.755], [2.715, 6.153, 21.95], [1.599, 4.404, 22.242], [2.288, 7.952, 18.22], [1.663, 4.01, 20.059], [5.649, 2.786, 19.612], [9.432, 6.149, 23.337], [5.477, 4.406, 23.714], [6.585, 7.834, 20.076], [9.22, 1.132, 19.99], [0.226, 7.906, 23.704], [1.231, 7.863, 20.098], [5.922, 5.891, 11.615], [1.599, 7.904, 22.234], [7.466, 1.226, 14.24], [8.285, 4.404, 23.766], [5.985, 9.305, 17.887], [0.226, 4.399, 23.712], [8.736, 6.39, 17.312], [9.706, 4.852, 19.711], [0.274, 9.814, 15.739], [7.129, 5.937, 16.007], [0.958, 2.724, 17.866], [6.848, 7.898, 22.236], [4.78, 9.45, 14.666], [2.712, 2.656, 21.954], [1.236, 0.82, 20.096], [0.736, 6.451, 18.122], [6.268, 6.326, 17.968], [0.188, 2.646, 21.756], [2.782, 3.257, 18.563], [7.967, 6.15, 21.944], [3.518, 9.364, 17.531], [5.433, 2.662, 21.754], [6.849, 0.904, 22.236], [2.712, 9.654, 21.942], [10.384, 2.926, 19.661], [5.475, 0.905, 23.703], [4.949, 8.407, 16.316], [10.368, 9.908, 19.629], [8.286, 7.896, 23.763], [6.659, 4.46, 20.168], [7.962, 2.655, 21.949], [3.036, 7.907, 23.761], [5.159, 6.251, 15.497], [4.183, 2.655, 23.34], [6.989, 7.931, 16.15], [1.597, 0.903, 22.236], [8.537, 9.996, 18.288], [3.036, 0.902, 23.761], [6.571, 2.071, 17.987], [0.185, 9.655, 21.75], [5.477, 7.904, 23.707], [5.33, 6.119, 19.682], [9.701, 7.098, 13.722], [3.035, 4.407, 23.771], [4.184, 6.154, 23.34], [7.574, 8.055, 18.294], [5.435, 9.649, 21.747], [1.558, 0.14, 14.467], [0.779, 9.422, 17.792], [3.944, 1.726, 19.14], [0.192, 6.149, 21.757], [8.181, 6.121, 14.427], [0.226, 0.898, 23.71], [7.959, 9.651, 21.954], [4.331, 3.318, 13.837], [9.727, 2.749, 11.264], [4.301, 4.39, 19.29], [6.566, 0.872, 20.108], [3.325, 4.775, 14.151], [7.903, 1.143, 18.711], [10.36, 6.479, 19.849], [5.167, 9.452, 12.97], [3.863, 7.549, 19.414], [9.246, 9.204, 14.404], [4.746, 9.914, 19.48], [9.27, 7.868, 19.607], [3.037, 7.058, 16.472], [3.578, 5.507, 15.794], [1.113, 2.814, 13.787], [0.075, 4.879, 16.095], [0.027, 7.597, 15.8], [1.375, 4.785, 12.586], [8.239, 10.334, 13.478], [9.91, 1.002, 15.966], [5.858, 3.413, 14.649], [7.63, 3.392, 12.724], [3.279, 4.172, 16.818]]}, "structure_after_r2SCAN": {"cell_angstrom": [10.5, 10.5, 29.0], "elements": "Si O Si O O Si Si O Si O O O O Si O Si O O O O Si O Si O O Si Si Si O O O O Si O O Si O O O Si O O O Si O Si O O O O O O O Si Si O O O O O O O Si Si Si O Si O O Si O O Hf Hf Hf Hf Hf O O O Hf Hf O Hf Hf O O O O O O Hf O O O O O O Hf Hf O Hf O O O O O O Hf O O O Hf O Hf O Hf Hf O O O O O Hf O Hf O O O O O Hf Hf O Hf Hf O O O O O O O O Ge O O O O Ge Ge Ge O O Y O O Ge O O O Y Ge O O O O", "tags": "11110010100100000000010111100001010100101010001010110011000111111111001122212222211122112112121211111212111212122212112122121212122112212111212211111111111111111111111", "positions_angstrom": [[7.065, 4.774, 9.058], [3.66, 5.645, 10.913], [9.572, 1.21, 10.989], [0.216, 0.8, 9.945], [0.617, 8.298, 5.721], [5.634, 7.336, 8.401], [5.001, 4.62, 11.056], [6.863, 6.361, 8.851], [2.011, 1.503, 13.598], [8.092, 10.269, 7.797], [0.619, 5.64, 5.856], [4.948, 7.799, 9.794], [3.835, 1.949, 5.23], [0.667, 4.243, 6.686], [4.625, 6.351, 7.575], [8.202, 0.136, 6.202], [4.425, 3.103, 7.472], [7.179, 9.641, 5.39], [0.771, 4.534, 8.285], [8.822, 2.155, 8.431], [4.677, 1.736, 8.31], [5.676, 4.13, 9.671], [8.435, 2.931, 7.064], [2.517, 10.155, 9.956], [4.62, 3.387, 12.008], [10.256, 6.3, 16.502], [3.283, 0.78, 10.865], [1.352, 7.004, 6.316], [7.817, 1.752, 6.08], [5.42, 7.312, 5.229], [9.778, 3.491, 6.364], [0.372, 8.741, 10.165], [3.579, 0.453, 5.873], [3.521, 1.889, 14.169], [2.006, 3.444, 6.254], [4.698, 6.966, 11.173], [9.753, 10.49, 5.722], [1.272, 7.04, 7.95], [6.894, 9.423, 12.523], [5.799, 8.831, 5.795], [4.508, 0.177, 11.732], [2.869, 7.014, 5.768], [2.238, 1.473, 11.938], [7.788, 0.97, 8.845], [6.238, 1.427, 8.634], [0.658, 9.84, 6.218], [8.179, 4.509, 10.192], [2.009, 0.063, 5.664], [9.545, 6.688, 9.104], [0.725, 9.852, 7.827], [8.118, 0.726, 10.385], [9.149, 7.645, 11.714], [3.978, 0.544, 7.451], [3.627, 3.347, 6.076], [10.095, 7.396, 10.495], [9.551, 0.483, 12.417], [5.976, 8.555, 7.388], [4.214, 4.76, 5.477], [7.401, 4.099, 7.587], [4.352, 7.992, 12.332], [1.074, 6.645, 13.28], [3.882, 1.811, 9.743], [8.771, 3.993, 11.616], [0.521, 5.995, 8.904], [7.362, 2.807, 14.049], [9.172, 2.594, 17.624], [0.997, 9.999, 9.419], [9.714, 5.033, 12.384], [4.566, 9.791, 5.312], [4.319, 6.324, 5.972], [8.388, 3.445, 15.08], [0.873, 6.191, 10.498], [6.895, 4.529, 21.84], [9.482, 2.775, 22.939], [4.232, 9.778, 22.932], [10.212, 2.913, 15.844], [9.484, 9.775, 22.936], [8.335, 1.029, 23.364], [5.486, 6.276, 21.356], [2.764, 6.278, 21.551], [1.648, 4.528, 21.843], [2.305, 8.032, 17.92], [1.719, 4.098, 19.652], [5.737, 2.915, 19.222], [9.481, 6.274, 22.938], [5.526, 4.531, 23.315], [6.637, 7.92, 19.698], [9.247, 1.243, 19.646], [0.275, 8.03, 23.305], [1.245, 7.984, 19.734], [5.899, 5.901, 11.59], [1.648, 8.029, 21.835], [7.323, 1.175, 14.025], [8.334, 4.528, 23.367], [6.053, 9.439, 17.55], [0.275, 4.524, 23.313], [8.699, 6.37, 17.03], [9.736, 4.902, 19.362], [0.261, 9.79, 15.467], [7.086, 6.008, 15.711], [1.088, 2.848, 17.399], [6.897, 8.023, 21.837], [4.818, 9.556, 14.506], [2.761, 2.78, 21.555], [1.267, 0.966, 19.665], [0.743, 6.486, 17.811], [6.098, 6.577, 17.539], [0.237, 2.77, 21.357], [2.864, 3.317, 18.214], [8.016, 6.274, 21.545], [3.55, 9.436, 17.257], [5.482, 2.786, 21.356], [6.898, 1.028, 21.837], [2.761, 9.779, 21.544], [10.453, 2.994, 19.23], [5.524, 1.03, 23.304], [5.002, 8.444, 16.104], [10.392, 10.033, 19.27], [8.335, 8.021, 23.364], [6.709, 4.611, 19.756], [8.011, 2.78, 21.55], [3.085, 8.032, 23.362], [5.15, 6.361, 15.096], [4.232, 2.78, 22.941], [7.059, 8.008, 15.808], [1.646, 1.028, 21.837], [8.593, 10.092, 17.92], [3.085, 1.027, 23.363], [6.684, 2.259, 17.595], [0.234, 9.779, 21.351], [5.526, 8.029, 23.308], [5.321, 6.238, 19.32], [9.666, 7.06, 13.552], [3.084, 4.532, 23.372], [4.233, 6.279, 22.941], [7.622, 8.176, 17.942], [5.484, 9.774, 21.348], [1.629, 0.066, 14.242], [0.81, 9.49, 17.456], [4.044, 1.804, 18.769], [0.241, 6.274, 21.358], [8.073, 6.104, 14.107], [0.275, 1.023, 23.311], [8.008, 9.776, 21.555], [4.353, 3.329, 13.752], [9.794, 2.793, 11.191], [4.346, 4.496, 18.923], [6.632, 1.007, 19.699], [3.319, 4.797, 13.894], [8.004, 1.284, 18.284], [10.362, 6.545, 19.498], [5.164, 9.485, 12.826], [3.866, 7.648, 19.122], [9.192, 9.142, 14.165], [4.79, 10.066, 19.127], [9.304, 7.952, 19.236], [3.034, 7.109, 16.202], [3.61, 5.606, 15.499], [1.018, 2.746, 13.97], [0.084, 4.97, 15.692], [-0.035, 7.612, 15.552], [1.406, 4.85, 12.47], [8.19, 10.311, 13.313], [9.875, 0.948, 15.582], [5.902, 3.445, 14.527], [7.587, 3.345, 12.516], [3.453, 4.203, 16.457]]}, "run_times": ["melt and quench of 2 cells with the learned potential PET-MAD, 64 runs (167 atoms): 2,322 to 6,673 s each on 4 vCPUs (AMD EPYC, Intel Xeon).", "r²SCAN relaxation, 127 runs (167 atoms): 107 to 737 s each on 16 vCPUs (AMD EPYC, Intel Xeon).", "HSE06 single point, 4 runs (167 atoms): 471 to 529 s each on 16 vCPUs (AMD EPYC)."]}